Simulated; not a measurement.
{"property": "hyperfine couplings of a paramagnetic defect, as ESR and ENDOR would see them", "host": "wurtzite AlN", "formula": "AlN", "defect": "Si on a site of Al next to Y on a site of Al", "symbol": "Si_Al–Y_Al", "charge": 0, "spin_S": "1/2", "method": "Every coupling is calculated by DFT, and not measured, in the plane-wave PAW program VASP 6.6.1 (a patched build), with the tensors as in Szász, Hornos, Marsman and Gali (Phys. Rev. B 88, 075202). Each is under its method's name: the screened hybrid HSE06; DD-PBE0, an unscreened hybrid with a share of 1/ε∞ = 0.236 of exact exchange (with ε∞ from r²SCAN in our DFT code); the meta-GGA r²SCAN; or the GGA PBEsol. With less exact exchange a trapped carrier tends to spread further. The cell has 160 sites, on r²SCAN's lattice from our DFT code, with the Γ point alone, a cutoff of 400 eV and the PAW files Al_GW, N, Si_GW and Y_sv. The starting structure and the spin came from an earlier search over sites, shapes and spins, in r²SCAN and HSE06 in our DFT code. HSE06 relaxed it at that spin, aiming at forces under 0.05 eV/Å. Each method was then made self-consistent at that one structure and spin, from HSE06's orbitals. To show the one k-point's error, which is probably smaller in the hybrids, PBEsol was also run on a 2×2×2 Monkhorst–Pack mesh. The contact term includes VASP's perturbative term for the core's polarisation at N, which VASP finds with a GGA's potential in every method. It leaves out the frozen core's polarisation at Al, Si and Y. The calculation is scalar-relativistic, with no spin–orbit coupling, and so has no g shift and no orbital term. It has no vibrations either. Nuclear spins, moments and abundances are from EasySpin's table, after Stone (IAEA INDC(NDS)-0658 and 0650).", "lab_check": "For nuclei other than transition-metal guests' own, the method passed its check against 73 measured couplings of 45 centres: HSE06's median error in a coupling's size was 7%, with 65 within 30%. DD-PBE0's was 7%, r²SCAN's 10% and PBEsol's 19%. HSE06's median error in 16 measured quadrupole couplings' sizes was 8%, and 58 of 71 centres had the point group of their source's model. Signs weren't checked, and many of the measured values were read from abstracts or from others' tables. Another 8 measured centres have no finished calculation.", "known_error": "In tests in HSE06 on a few centres, the largest coupling of the atom with the most spin changed by up to 7% in a cell twice as large (5 centres, in SiC, AlN, Si₃N₄ and HfO₂), by up to 3% with a higher cutoff and finer grids (9 centres), and by under 1% when relaxed further (10). In the first two of those tests, weaker couplings changed by up to 11% and 6%. All of those were at the Γ point. For five more centres in smaller cells of InGaZnO₄, In₂O₃ and ZnO, three of them at a mean-value point, the higher cutoff and finer grids changed none by over 4%. In narrower gaps the spin reaches further, and the errors are larger: for Se⁺ in Si, in PBEsol, 512 sites on a mesh changed the nearest Si's coupling by about 20%, and a weaker one by over a factor of two. Each PAW file was tested on a few small radicals or free ions, against all-electron X2C in PySCF in the same functional, with the coupling's operator by our own code. Each isotope below has VASP's error in a for the worst test with s-like spin, and for the worst with pure p or d spin, whose a comes from polarisation alone, where there was such a test. Those errors are percentages of the all-electron HSE06 value, and a positive one lies on the side away from zero. With p or d spin, much of r²SCAN's and PBEsol's difference from HSE06 in a is this error in the core's treatment, so b and the atoms' spins compare the functionals more fairly. The field gradients weren't tested in that way. Quadrupole couplings of B, Zn, Ga, Ge and In may be somewhat off. Searching 61 defects again, with three times the random moves, found a lower state at 7 of their 183 stable charges (4%).", "definitions": "Couplings are for H = S·A·I, with the state's whole spin S, and include the sign of the isotope's magnetic moment. The isotropic part a is the contact term. The axial part b is half of the dipolar principal value of largest size, so an axial tensor has a + 2b along its axis and a − b across it. At g = 2, 28.0 MHz splits a line by 1 mT. Vzz is the electric field gradient's principal value of largest size, and η is |Vxx − Vyy|/|Vzz|. In the methods other than HSE06, b and Vzz are from the principal values whose axes lie nearest to HSE06's. An atom's spin is the net spin, in electrons, of all the space that is nearer to it than to any other atom, so a vacancy's is shared among its neighbours. The parts by angular momentum are those within its PAW sphere, which misses much of a diffuse orbital and can take in some of a neighbour's. Places are in Å from the defect's middle. They and the axes are in the Cartesian frame of the primitive cell below. A small v is a vacancy.", "notes": ["The quadrupole coupling of Al may be somewhat too small, through its PAW file."], "structure_in_HSE06": {"in_words": "One Si lies on a 4-fold site of Al, with 4 N at 1.76 to 1.87 Å. One Y lies on a 4-fold site of Al, with 5 N at 2.15 to 2.92 Å. Those two atoms are 2.96 Å apart.", "atoms_as_element_x_y_z_spin": ["Si -0.76 1.27 0.06 0.24", "Y 0.76 -1.27 -0.06 0.19", "N 0.77 0.84 -0.70 0.06", "N -2.29 0.56 -0.60 0.08", "N -0.76 1.40 1.87 0.06", "N -0.80 3.05 -0.51 0.00", "N -0.97 -2.39 -0.69 0.02", "N 2.58 -2.36 -0.65 0.02", "N 0.81 -1.34 2.16 0.02"]}, "spin_on_all_atoms_by_element": {"HSE06": {"Al": 0.23, "N": 0.35, "Si": 0.24, "Y": 0.19}, "DD-PBE0": {"Al": 0.23, "N": 0.35, "Si": 0.24, "Y": 0.19}, "r²SCAN": {"Al": 0.22, "N": 0.36, "Si": 0.24, "Y": 0.18}, "PBEsol": {"Al": 0.27, "N": 0.38, "Si": 0.2, "Y": 0.15}, "PBEsol on the mesh": {"Al": 0.24, "N": 0.35, "Si": 0.22, "Y": 0.18}}, "isotopes": {"²⁹Si": {"I": "1/2", "γ/2π_MHz/T": -8.465, "natural_abundance_percent": 4.6832, "tests_on_radicals": {"with s-like spin": {"all_electron_a_in_HSE06_MHz": -416, "VASP's_error_percent": {"HSE06": 1, "r²SCAN": -5, "PBEsol": 2}}, "with pure p spin": {"all_electron_a_in_HSE06_MHz": -145, "VASP's_error_percent": {"HSE06": 3, "r²SCAN": -15, "PBEsol": 8}}, "VASP's_error_in_b_in_HSE06_percent": -1}}, "⁸⁹Y": {"I": "1/2", "γ/2π_MHz/T": -2.095, "natural_abundance_percent": 100.0, "tests_on_radicals": {"with pure d spin": "none", "with s-like spin": {"all_electron_a_in_HSE06_MHz": -782, "VASP's_error_percent": {"HSE06": 3, "r²SCAN": 4, "PBEsol": 3}}, "VASP's_error_in_b_in_HSE06_percent": 8}}, "²⁷Al": {"I": "5/2", "γ/2π_MHz/T": 11.103, "Q_barn": 0.1466, "natural_abundance_percent": 100.0, "tests_on_radicals": {"with s-like spin": {"all_electron_a_in_HSE06_MHz": 640, "VASP's_error_percent": {"HSE06": -1, "r²SCAN": -5, "PBEsol": 0}}, "with pure p spin": {"all_electron_a_in_HSE06_MHz": -118, "VASP's_error_percent": {"HSE06": 4, "r²SCAN": 11, "PBEsol": -4}}, "VASP's_error_in_b_in_HSE06_percent": 0}}, "¹⁴N": {"I": "1", "γ/2π_MHz/T": 3.078, "Q_barn": 0.02044, "natural_abundance_percent": 99.632, "tests_on_radicals": {"with s-like spin": {"all_electron_a_in_HSE06_MHz": 127, "VASP's_error_percent": {"HSE06": 2, "r²SCAN": 13, "PBEsol": 5}}, "with pure p spin": {"all_electron_a_in_HSE06_MHz": 26.2, "VASP's_error_percent": {"HSE06": 6, "r²SCAN": 67, "PBEsol": 22}}, "VASP's_error_in_b_in_HSE06_percent": 3}}}, "about_the_shells": "No symmetry was imposed on the runs. The approximate point group has those of the crystal's operations that keep the nearby atoms within 0.07 Å (0.2 Å in a flexible network, if its bonds match), and the main spins and their couplings within 15%, in HSE06 or on a mesh if one was run. Spins and tensors are averaged over it, since the supercell and its k-point often have less symmetry than the defect. Where they split like nuclei by more than that, the group found is too low. A shell is the nuclei of one element that lie about as far from the defect's middle and whose principal values match within about 5% of the largest, by symmetry or by chance. Its values are their mean, and its place, neighbours and axis are those of one of them. Only the defect's own atoms, those with the most spin and the most strongly coupled are given, and none that lies nearly as close to the defect's image in the next cell. The values are for one frozen structure, whose spin can be gathered on fewer atoms than ESR finds. A real centre that hops or tunnels between like distortions shows their average, and one on another of the host's sites may differ.", "approximate_point_group": "C1", "shells": [{"nucleus": "²⁹Si", "count": 1, "role": "the defect's own and the one with the most spin in HSE06", "place_Å": "-0.76 1.27 0.06", "neighbours": "4 N at 1.76 to 1.87 Å", "spin_on_each_atom": {"HSE06": 0.239, "DD-PBE0": 0.239, "r²SCAN": 0.237, "PBEsol": 0.198, "PBEsol on the mesh": 0.223}, "spin_in_its_sphere_in_HSE06": {"s": 0.01, "p": 0.046, "d": 0.028}, "isotropic_a_MHz": {"HSE06": -85.9, "DD-PBE0": -85.4, "r²SCAN": -101, "PBEsol": -101, "PBEsol on the mesh": -83.8}, "axial_b_MHz": {"HSE06": -19.3, "DD-PBE0": -19.2, "r²SCAN": -19.5, "PBEsol": -15.6, "PBEsol on the mesh": -18.5}, "principal_values_in_HSE06_MHz": [-124, -66.7, -66.6], "axis_of_b_in_HSE06": "-0.08 0.96 -0.28"}, {"nucleus": "⁸⁹Y", "count": 1, "role": "the defect's own", "place_Å": "0.76 -1.27 -0.06", "from_the_nearest_atom_with_the_most_spin_Å": 2.96, "neighbours": "5 N at 2.15 to 2.92 Å", "spin_on_each_atom": {"HSE06": 0.189, "DD-PBE0": 0.188, "r²SCAN": 0.181, "PBEsol": 0.154, "PBEsol on the mesh": 0.183}, "spin_in_its_sphere_in_HSE06": {"s": 0.007, "p": 0.068, "d": 0.116, "f": 0.012}, "isotropic_a_MHz": {"HSE06": -28.5, "DD-PBE0": -28.4, "r²SCAN": -23.7, "PBEsol on the mesh": -22.2}, "axial_b_MHz": {"HSE06": -10.2, "DD-PBE0": -10.2, "r²SCAN": -10.3, "PBEsol": -8.4, "PBEsol on the mesh": -10.3}, "principal_values_in_HSE06_MHz": [-48.8, -19.1, -17.5], "axis_of_b_in_HSE06": "0.83 -0.48 -0.29"}, {"nucleus": "²⁷Al", "count": 1, "place_Å": "-0.76 3.19 2.51", "from_the_nearest_atom_with_the_most_spin_Å": 3.12, "neighbours": "4 N at 1.88 to 1.90 Å", "spin_on_each_atom": {"HSE06": 0.018, "DD-PBE0": 0.018, "r²SCAN": 0.018, "PBEsol": 0.019, "PBEsol on the mesh": 0.019}, "spin_in_its_sphere_in_HSE06": {"s": 0.006, "p": 0.006, "d": 0.001}, "isotropic_a_MHz": {"HSE06": 55.1, "DD-PBE0": 55.2, "r²SCAN": 58.1, "PBEsol": 64.3, "PBEsol on the mesh": 59.4}, "axial_b_MHz": {"HSE06": 2.59, "DD-PBE0": 2.6, "r²SCAN": 2.61, "PBEsol": 2.19, "PBEsol on the mesh": 2.63}, "principal_values_in_HSE06_MHz": [60.3, 52.6, 52.4], "axis_of_b_in_HSE06": "0.07 0.99 0.12", "quadrupole_coupling_eQVzz/h_MHz": {"HSE06": -2.25, "DD-PBE0": -2.25, "r²SCAN": -2.23, "PBEsol": -2.39, "PBEsol on the mesh": -2.09}, "η_in_HSE06": 0.41}, {"nucleus": "¹⁴N", "count": 1, "place_Å": "-2.29 0.56 -0.60", "from_the_nearest_atom_with_the_most_spin_Å": 1.81, "neighbours": "1 Si at 1.81 Å and 3 Al at 1.90 to 1.96 Å", "spin_on_each_atom": {"HSE06": 0.08, "DD-PBE0": 0.08, "r²SCAN": 0.082, "PBEsol": 0.071, "PBEsol on the mesh": 0.075}, "spin_in_its_sphere_in_HSE06": {"s": 0.015, "p": 0.034}, "isotropic_a_MHz": {"HSE06": 46.7, "DD-PBE0": 46.7, "r²SCAN": 50.0, "PBEsol": 48.8, "PBEsol on the mesh": 40.9}, "core's_part_of_a_in_HSE06_MHz": -1.8, "axial_b_MHz": {"HSE06": 2.73, "DD-PBE0": 2.74, "r²SCAN": 2.86, "PBEsol": 2.23, "PBEsol on the mesh": 2.52}, "principal_values_in_HSE06_MHz": [52.1, 44.0, 43.9], "axis_of_b_in_HSE06": "0.76 -0.45 0.46", "quadrupole_coupling_eQVzz/h_MHz": {"HSE06": 0.95, "DD-PBE0": 0.96, "r²SCAN": 0.95, "PBEsol": 0.9, "PBEsol on the mesh": 0.91}, "η_in_HSE06": 0.39}, {"nucleus": "²⁷Al", "count": 1, "place_Å": "-3.88 1.40 0.01", "from_the_nearest_atom_with_the_most_spin_Å": 3.13, "neighbours": "4 N at 1.87 to 1.90 Å", "spin_on_each_atom": {"HSE06": 0.015, "DD-PBE0": 0.015, "r²SCAN": 0.015, "PBEsol": 0.015, "PBEsol on the mesh": 0.015}, "spin_in_its_sphere_in_HSE06": {"s": 0.004, "p": 0.004, "d": 0.002}, "isotropic_a_MHz": {"PBEsol": 42.1, "PBEsol on the mesh": 33.0}, "axial_b_MHz": {"HSE06": 1.85, "DD-PBE0": 1.85, "r²SCAN": 1.92, "PBEsol": 1.61, "PBEsol on the mesh": 1.74}, "principal_values_in_HSE06_MHz": [37.5, 32.2, 31.8], "axis_of_b_in_HSE06": "-0.55 0.32 0.77", "quadrupole_coupling_eQVzz/h_MHz": {"HSE06": -2.42, "DD-PBE0": -2.43, "r²SCAN": -2.37, "PBEsol": -2.51, "PBEsol on the mesh": -2.4}, "η_in_HSE06": 0.69}, {"nucleus": "¹⁴N", "count": 1, "place_Å": "-0.76 1.40 1.87", "from_the_nearest_atom_with_the_most_spin_Å": 1.82, "neighbours": "1 Si at 1.82 Å and 3 Al at 1.90 to 1.93 Å", "spin_on_each_atom": {"HSE06": 0.062, "DD-PBE0": 0.062, "r²SCAN": 0.062, "PBEsol": 0.056, "PBEsol on the mesh": 0.059}, "spin_in_its_sphere_in_HSE06": {"s": 0.01, "p": 0.02}, "isotropic_a_MHz": {"HSE06": 33.7, "r²SCAN": 35.9, "PBEsol": 37.5, "PBEsol on the mesh": 32.2}, "core's_part_of_a_in_HSE06_MHz": -0.88, "axial_b_MHz": {"HSE06": 1.67, "DD-PBE0": 1.68, "r²SCAN": 1.74, "PBEsol": 1.35, "PBEsol on the mesh": 1.55}, "principal_values_in_HSE06_MHz": [37.1, 32.2, 32.0], "axis_of_b_in_HSE06": "-0.13 0.72 0.68", "quadrupole_coupling_eQVzz/h_MHz": {"HSE06": 1.03, "DD-PBE0": 1.03, "r²SCAN": 1.04, "PBEsol": 1.02, "PBEsol on the mesh": 0.97}, "η_in_HSE06": 0.36}, {"nucleus": "²⁷Al", "count": 1, "place_Å": "-3.87 -2.22 2.52", "from_the_nearest_atom_with_the_most_spin_Å": 5.28, "neighbours": "4 N at 1.88 to 1.90 Å", "spin_on_each_atom": {"HSE06": 0.007, "DD-PBE0": 0.007, "r²SCAN": 0.008, "PBEsol": 0.009, "PBEsol on the mesh": 0.007}, "spin_in_its_sphere_in_HSE06": {"s": 0.003, "p": 0.002}, "isotropic_a_MHz": {"PBEsol": 33.6, "PBEsol on the mesh": 23.6}, "axial_b_MHz": {"HSE06": 1.01, "DD-PBE0": 1.02, "r²SCAN": 1.05, "PBEsol": 0.81, "PBEsol on the mesh": 0.99}, "principal_values_in_HSE06_MHz": [27.9, 24.9, 24.9], "axis_of_b_in_HSE06": "0.80 0.60 -0.06", "quadrupole_coupling_eQVzz/h_MHz": {"HSE06": 2.15, "DD-PBE0": 2.15, "r²SCAN": 2.09, "PBEsol": 1.98, "PBEsol on the mesh": 2.03}, "η_in_HSE06": 0.4}, {"nucleus": "²⁷Al", "count": 1, "place_Å": "-2.27 -1.29 0.04", "from_the_nearest_atom_with_the_most_spin_Å": 2.97, "neighbours": "4 N at 1.86 to 1.96 Å", "spin_on_each_atom": {"HSE06": 0.111, "DD-PBE0": 0.111, "r²SCAN": 0.107, "PBEsol": 0.094, "PBEsol on the mesh": 0.105}, "spin_in_its_sphere_in_HSE06": {"s": 0.001, "p": 0.012, "d": 0.012}, "isotropic_a_MHz": {"HSE06": 6.32, "DD-PBE0": 6.92, "r²SCAN": 8.75, "PBEsol": 17.0, "PBEsol on the mesh": 13.8}, "axial_b_MHz": {"HSE06": 6.94, "DD-PBE0": 6.97, "r²SCAN": 6.88, "PBEsol": 5.91, "PBEsol on the mesh": 7.1}, "principal_values_in_HSE06_MHz": [20.2, -0.72, -0.53], "axis_of_b_in_HSE06": "0.88 0.39 0.28", "quadrupole_coupling_eQVzz/h_MHz": {"HSE06": 3.86, "DD-PBE0": 3.87, "r²SCAN": 3.83, "PBEsol": 3.76, "PBEsol on the mesh": 3.91}, "η_in_HSE06": 0.82}], "agreement_between_methods": {"about": "Each is against HSE06. The overlap is 1 − Σ|s − s′|/Σ(|s| + |s′|) over all atoms, and is 1 where their spins are the same. The counts and the mean are over the shells above that have a principal value of 5 MHz or more in HSE06, and the mean is of the changes' sizes, in the principal value whose axis lies nearest to that of HSE06's largest. DD-PBE0 has nearly HSE06's share of exact exchange in this host, so their agreement is little test.", "DD-PBE0": {"overlap_of_the_atoms'_spins": 1.0, "shells_with_the_same_sign_of_a": "8 of 8", "same_strongest_shell": true, "mean_change_in_the_largest_principal_value_percent": 1}, "r²SCAN": {"overlap_of_the_atoms'_spins": 0.98, "shells_with_the_same_sign_of_a": "8 of 8", "same_strongest_shell": true, "mean_change_in_the_largest_principal_value_percent": 8}, "PBEsol": {"overlap_of_the_atoms'_spins": 0.88, "shells_with_the_same_sign_of_a": "8 of 8", "same_strongest_shell": true, "mean_change_in_the_largest_principal_value_percent": 16}}, "host_crystal": {"space_group": "P6_3mc", "primitive_cell_Å": ["3.1071 0.0000 0.0000", "-1.5536 2.6908 0.0000", "0.0000 0.0000 4.9789"], "supercell_matrix": [[-4, 0, 0], [1, -2, 2], [2, 5, 0]], "nearest_image_Å": 12.4}, "run_times": ["a rough start in PBEsol or PBEsol+U, an HSE06 relaxation, and the couplings in HSE06 and then in the three other methods, and in PBEsol on a mesh, in VASP (160 atoms): 4,237 s on 16 vCPUs (AMD EPYC)."]}